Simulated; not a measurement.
{"material": "Pm-3n Nb₃Sn(100) on Fm-3m ThN(100)", "family": "joints between two conductors", "design": {"substrate": "ThN", "film": "Nb3Sn", "fit": 1}, "method": "One abrupt interface between two stoichiometric slabs in vacuum, at 0 K, with the film strained to the substrate. Indices are on the axes of each space group's standard setting. Each crystal was relaxed beforehand in r²SCAN+rVV10 in VASP. The learned potential PET-MAD ranked its faces and endings, and with D3 chose the arrangement, and but for magnetic metals and some other magnets set the film's thinning and inner displacements and each slab's far face, which DFT holds as they are. r²SCAN+rVV10 in our DFT code (PAW, 480 eV, dipole correction) relaxed up to 6 Å on each side of the interface, and the same atoms of each slab alone, for up to three pairs of endings. The values are those of the pair with the highest work of separation less the cost of its two cuts, which is the potential's less what the bare slabs gain in DFT.", "check_against_measurements": {"summary": "The works were compared with published values for 30 pairs. The 6 pairs of solid elements, whose values rest on estimated surface energies, were 0.27 J/m² off (root mean square), but the 24 of a metal on a carbide, nitride or boride, mostly measured as liquid drops and then raised by 28% (the median by which the solid metals' calculated surface energies exceed their liquids' measured surface tensions), were 1.3 J/m² too high on average, and their differences hardly beat predicting none (1.15 against 1.26 J/m²). The work functions of 41 faces, nearly all of elements, were 0.31 eV off, and 0.11 eV too low on average. Works between other compounds, and the distance, are unchecked. About a fifth of the library was added after this comparison: most of its magnets, ordered alloys and semimetals, every crystal of over 24 atoms, and those with Pr, Nd or a noble gas.", "properties": {"work of separation": {"bar": "missed, with an error in a change of 1.18 J/m², against a bar of 0.45 and 1.44 for predicting no change", "least_change_taken_as_resolved": "1.45 J/m²"}, "contact potential": {"bar": "missed, with an error in a change of 0.41 eV, against a bar of 0.30 and 0.82 for predicting no change", "least_change_taken_as_resolved": "0.45 eV"}}}, "warnings": ["Nothing tests how far the two crystals would react in time, or whether this interface could be grown. Other faces, endings or oxygen contents can give very different values."], "substrate": {"formula": "ThN", "space_group": "Fm-3m", "lattice_lengths_A": [5.16, 5.16, 5.16], "face": "(100)", "cells_in_the_ending": 1, "outer_planes_before_relaxing": "ThN, ThN at 2.6 Å", "on_the_relaxed_bare_face": "each element's outermost atom lies at a depth of 0.0 Å for N and 0.0 Å for Th", "bare_work_function_eV": 2.42}, "film": {"formula": "Nb3Sn", "space_group": "Pm-3n", "lattice_lengths_A": [5.291, 5.291, 5.291], "face": "(100)", "cells_in_the_ending": 1, "outer_planes_before_relaxing": "Nb, Nb₂Sn at 1.3 Å, Nb at 2.6 Å", "on_the_relaxed_bare_face": "each element's outermost atom lies at a depth of 0.0 Å for Nb and 1.1 Å for Sn", "note": "The lattice lengths are the unstrained crystal's, and the bare levels the strained film's.", "bare_work_function_eV": 3.64}, "fit": "1 cell of Nb₃Sn(100) on 2 of ThN(100), with [001] along [001], in 26.6 Å² and 40 atoms; the film is strained by −2.5% and −2.5% in the plane and +2.1% along its normal", "values": {"work_of_separation_J_per_m2": 3.13, "shortest_distance_across_A": 2.1, "contact_potential_eV": 1.21}, "standard_errors": {}, "definitions": {"work_of_separation_J_per_m2": "The energy to part the interface into two relaxed slabs, with the film still strained.", "shortest_distance_across_A": "The shortest distance between an atom of the substrate and one of the film.", "contact_potential_eV": "The film's work function less the substrate's, on the bare faces that join."}, "search": ["the learned potential PET-MAD, with D3's dispersion, relaxed 32 placings of 2 pairs of endings, and has a work of separation of 3.00 J/m² for this one", "ThN ends, before relaxing and in one cell of its face, in ThN, ThN at 2.6 Å", "Nb₃Sn ends, before relaxing and in one cell of its face, in Nb, Nb₂Sn at 1.3 Å, Nb at 2.6 Å"], "other_endings": ["in the same DFT with Nb₃Sn ending in Nb₂Sn, Nb at 1.3 Å, Nb₂Sn at 2.6 Å, which ranks 0.68 J/m² behind: contact potential +1.71 eV and work of separation 2.44 J/m², with a bare work function of 4.13 eV for Nb₃Sn and Nb–N nearest across (its joined cell's furthest atom, of Nb, moved 0.42 Å)"], "bonding": "shortest distance across 2.10 Å (Nb–N, the film's atom first); contacts within 1.17 times their covalent radii and 0.7 Å of both atoms' shortest: Nb–N 3.8 per nm² at 2.10 Å, Sn–Th 3.8 per nm² at 3.30 Å, Nb–Th 7.5 per nm² at 3.57 Å", "structure": {"cell_A": [[3.649, 3.649, 0.0], [-3.649, 3.649, 0.0], [0.0, 0.0, 38.4]], "symbols": "Th N Th N Th N Th N Th N Th N Th N Th N Th N Th N Nb Nb Sn Nb Nb Nb Sn Nb Nb Nb Sn Nb Nb Nb Sn Nb Nb Nb Sn Nb", "substrate_atoms": 20, "positions_from_the_learned_potential_A": [[0.0, 7.29, 7.03], [-1.82, 5.48, 7.09], [-1.82, 5.47, 9.55], [-3.65, 3.65, 9.4], [0.0, 0.0, 12.05], [1.82, 1.82, 12.05], [-1.83, 5.47, 14.6], [0.0, 7.3, 14.6], [-0.0, 7.3, 17.2], [1.82, 1.82, 17.11], [0.0, 3.65, 7.03], [-1.82, 1.83, 7.09], [1.83, 5.47, 9.55], [0.0, 3.65, 9.4], [0.0, 3.65, 12.05], [-1.82, 1.82, 12.05], [1.82, 5.47, 14.56], [0.0, 3.65, 14.64], [-0.01, 3.64, 17.22], [-1.81, 1.84, 16.87], [0.86, 6.43, 31.09], [2.79, 4.49, 31.09], [0.0, 3.64, 31.37], [-1.82, 5.47, 30.02], [-0.9, 2.74, 28.63], [0.91, 4.54, 28.64], [0.01, 7.29, 28.51], [-1.82, 5.47, 27.26], [0.9, 6.39, 25.91], [2.76, 4.54, 25.91], [0.01, 3.64, 25.91], [-1.82, 5.47, 24.57], [-0.89, 2.75, 23.2], [0.91, 4.54, 23.2], [0.01, 7.29, 23.23], [-1.82, 5.47, 21.9], [-2.78, 2.79, 20.5], [-0.85, 0.85, 20.5], [0.01, 3.65, 20.52], [-1.82, 5.47, 19.22]], "relaxed_positions_A": [[0.0, 7.29, 7.03], [-1.82, 5.48, 7.09], [-1.82, 5.47, 9.55], [-3.65, 3.65, 9.4], [0.0, 0.0, 12.05], [1.82, 1.82, 12.05], [-1.82, 5.47, 14.65], [0.0, 7.3, 14.65], [0.0, 7.3, 17.28], [1.83, 1.82, 17.19], [0.0, 3.65, 7.03], [-1.82, 1.83, 7.09], [1.83, 5.47, 9.55], [0.0, 3.65, 9.4], [0.0, 3.65, 12.05], [-1.82, 1.82, 12.05], [1.82, 5.47, 14.6], [0.0, 3.65, 14.68], [0.0, 3.65, 17.3], [-1.83, 1.82, 16.92], [0.85, 6.43, 31.2], [2.79, 4.5, 31.19], [-0.0, 3.64, 31.48], [-1.83, 5.47, 30.12], [-0.9, 2.74, 28.73], [0.91, 4.55, 28.74], [0.0, 7.29, 28.61], [-1.82, 5.47, 27.36], [0.9, 6.4, 26.01], [2.75, 4.54, 26.01], [0.0, 3.65, 26.01], [-1.82, 5.47, 24.68], [-0.89, 2.75, 23.31], [0.9, 4.54, 23.31], [0.0, 7.29, 23.33], [-1.82, 5.47, 21.98], [-2.78, 2.78, 20.64], [-0.86, 0.86, 20.64], [0.0, 3.65, 20.6], [-1.82, 5.47, 19.29]], "largest_force_eV_per_A": 0.04}, "run_times": ["structure search with the learned potential PET-MAD and D3 (40 atoms): 106 s on 16 vCPUs (AMD EPYC).", "r²SCAN+rVV10 relaxation of a slab in our DFT code, 3 runs (20 to 40 atoms): 268 to 816 s each on 16 vCPUs (Intel Xeon).", "r²SCAN+rVV10 single point of a slab in our DFT code, 3 runs (20 to 40 atoms): 56 to 369 s each on 16 vCPUs (Intel Xeon).", "r²SCAN+rVV10 relaxation of a slab in our DFT code, 2 runs (20 atoms): 43 to 67 s each on 16 vCPUs (Intel Xeon).", "r²SCAN+rVV10 single point of a slab in our DFT code, 2 runs (20 atoms): 29 to 32 s each on 16 vCPUs (Intel Xeon)."]}